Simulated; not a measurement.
{"formula": "Hf2TiFe2Pd2As4", "space_group": "Pm", "property": "plasma frequency and Fermi velocity", "method": {"name": "r²SCAN", "program": "The DFT code and BoltzTraP2 26.3.1", "known_error": "In our tests on 28 metals, its plasma frequencies missed the measured ones by 13% in the median and were mostly too high, most of all in the magnets Fe and FeSn, at 1.7 and 2.6 times the measured."}, "notes": ["BoltzTraP2 interpolated the bands from 774 irreducible k-points. The sums over the Fermi surface are at 300 K, without spin–orbit coupling. The plasma frequency is Drude's, unscreened. All electrons are taken to have one mean free path λ, which isn't calculated. Correlations that make electrons heavier are left out.", "These are the figures of the magnetic order that is given, and can change much with that order.", "The remaining notes are on the crystal's structure and ground state.", "r²SCAN puts the magnetic metals Cr, Fe and Co too low in energy beside many of their compounds, so one that has been made can seem unstable, most of all where that element is among its competing phases.", "r²SCAN can give a metal moments that are too large, or that the real one lacks, and can choose the wrong order."], "caution": "Some of these results are doubtful; see the notes after them.", "values": {"plasma_frequency_eV": 1.26, "rms_fermi_velocity_1e5_m_per_s": 2.56, "resistivity_times_mean_free_path_1e-16_ohm_m2": 82.8, "lowest_plasma_frequency_eV": 0.76, "highest_plasma_frequency_eV": 1.54, "resistivity_times_mean_free_path_along_best_axis_1e-16_ohm_m2": 56.5, "resistivity_times_mean_free_path_along_worst_axis_1e-16_ohm_m2": 197, "spin_polarisation_of_current_percent": -32}, "structure": {"cell": {"a": 6.461, "b": 3.788, "c": 7.548, "beta": 91.54}, "sites": [["Hf", "1a", 0, 0, 0], ["Hf", "1b", 0.0969, 0.5, 0.367], ["Ti", "1a", 0.5038, 0, 0.8646], ["Fe", "1a", 0.9378, 0, 0.6439], ["Fe", "1b", 0.1612, 0.5, 0.7294], ["Pd", "1a", 0.4057, 0, 0.25], ["Pd", "1b", 0.706, 0.5, 0.1202], ["As", "1a", 0.3203, 0, 0.5693], ["As", "1a", 0.7982, 0, 0.336], ["As", "1b", 0.3, 0.5, 0.0357], ["As", "1b", 0.7702, 0.5, 0.7848]], "relaxed_in": "r²SCAN", "starting_structure": "a calculated one from the Open Quantum Materials Database"}, "ground_state": {"method": "r²SCAN", "program": "dft", "energy_above_hull_meV_per_atom": 37, "magnetic_order": "ferromagnetic"}, "notes_on_the_results": {"notes": ["The plasma frequency is 1.54 eV at 10° from [101], 1.35 along b and 0.76 at 19° from [10−1], with a root mean square of 1.26.", "The resistivity times λ is 56.5 × 10⁻¹⁶ Ω m² at 11° from [101], 74.3 along b and 197 at 19° from [10−1], with a harmonic mean of 82.8.", "The mean plasma frequency is 0.74 eV for the majority spin and 1.02 eV for the minority spin, which add in squares. In these sums the two spins have 0.04 and 0.12 states per eV and atom, with root-mean-square velocities of 3.03 and 2.39 × 10⁵ m/s. With one relaxation time, the current's spin polarisation is 32%, in favour of the minority spin.", "In this method it has few carriers, whose number rests on a slight overlap of the bands, so these figures are only rough."]}, "run_times": {"this_property": ["r²SCAN single point with band energies, 6 runs (11 atoms, 480 k-points, spin-polarised): from 52 s (bands at 110 k-points) to 3.3 min (bands at 387 k-points) on 16 vCPUs, summing to 13 min.", "BoltzTraP2, band interpolation and Boltzmann transport, 3 runs (11 atoms): from 3 s (9 bands, 110 irreducible k-points) to 4 s (10 bands, 774 irreducible k-points) on 4 vCPUs (AMD EPYC), summing to 11 s.", "Together these used 3.4 vCPU-hours."]}}